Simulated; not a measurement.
{"formula": "BaMn2Ge2", "space_group": "I4/mmm", "property": "surface energy and work function", "of": {"face": "(1 0 1)", "termination": "half a plane of Ba, with Mn at 1.04 Å beneath it as cut"}, "method": {"name": "r²SCAN on a slab", "program": "dft", "known_error": "In our r²SCAN tests on four faces of Fe and Ni, work functions were 0.25 to 1.0 eV too low, and Fe's mean surface energy matched measurement; other magnets' are untested."}, "notes": ["The slab was started in the crystal's magnetic order, and no other was tried at the face.", "The surface stress is rough: in our test on one face of a metal, it went from 0.8 to 1.9 N/m with the mesh and the thickness.", "The moments are sizes, for each element's outermost atoms, however deep those lie. Each is within a sphere whose radius is about 0.4 of its atom's shortest bond, so a change in that bond at the face changes the value by that alone.", "The cut leaves half of one plane on each side, and a face that ends in a whole plane can have very different values.", "The cut breaks 15.1 Ba–Ge (3.46 Å), 15.1 Ba–Mn (3.54 Å), 7.6 Mn–Ge (2.61 Å) and 7.6 Mn–Mn (3.16 Å) bonds per nm², for the two new faces together.", "The slab is bare and stoichiometric. A learned potential (PET-OMat) chose its cut and starting positions, from which r²SCAN relaxed it. A reconstruction may have been missed, and no other thickness was tried.", "The remaining notes are on the crystal's structure and ground state.", "r²SCAN can give a metal moments that are too large, or that the real one lacks, and can choose the wrong order.", "r²SCAN's large moments on Mn made several metals' volumes over 5% too large in our tests."], "structure": {"cell": {"a": 4.472, "c": 10.969}, "sites": [["Ba", "2a", 0, 0, 0], ["Mn", "4d", 0, 0.5, 0.25], ["Ge", "4e", 0, 0, 0.3729]], "relaxed_in": "r²SCAN", "starting_structure": "a calculated one from the Materials Project", "slab": {"atoms": 40, "thickness_A": 16.6, "surface_cell": {"a": 6.33, "b": 8.94, "gamma": 69.3}}}, "values": {"surface_energy_J_per_m2": 1.05, "work_function_eV": 2.08, "tensile_surface_stress_averaged_over_directions_N_per_m": 0.5, "outer_atoms_move_out_from_slab_middle_A": {"Ba": -0.11}, "moment_within_spheres_of_topmost_atoms_μB": {"Mn": 4.02}, "their_moment_within_spheres_in_the_crystal_μB": {"Mn": 3.92}}, "ground_state": {"method": "r²SCAN", "program": "dft", "energy_above_hull_meV_per_atom": 0, "magnetic_order": "antiferromagnetic"}, "notes_on_the_results": {"notes": ["Another cut of this face gives 1.13 J/m²."]}, "run_times": {"this_property": ["The learned potential PET-OMat, first guess at the structure, which DFT may not use (5 atoms): 6 s on 4 vCPUs (AMD EPYC).", "The learned potential PET-OMat, screening and relaxations of candidate slabs, 3 runs (at most 96 atoms): from 30 s (1 face) to 1.8 min (13 faces) on 16 vCPUs (Intel Xeon), summing to 2.9 min.", "r²SCAN relaxation in a fixed cell, 4 runs (spin-polarised, cell with vacuum, 5 steps): from 73 s (20 atoms, 36 k-points) to 7.5 min (40 atoms, 30 k-points) on 16 vCPUs (Intel Xeon), summing to 15 min.", "r²SCAN single point, 8 runs (spin-polarised): from 50 s (20 atoms, 81 k-points, cell with vacuum) to 5.8 min (25 atoms, 91 k-points, cell with vacuum) on 16 vCPUs (Intel Xeon), summing to 18 min.", "Together these used 9.7 vCPU-hours.", "These runs were for 4 cuts of its faces together."]}}